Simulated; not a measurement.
{"formula": "Mg14ZnVO16", "space_group": "Pmmm", "property": "relaxed structure and formation energy", "method": {"name": "r²SCAN+U (U = 1 eV on V)", "program": "dft", "known_error": "On oxides and halides with a U in our tests, it missed measured formation enthalpies by 0.03 eV per atom and volumes by 1% on average. Its competing phases and elements may have used any of our builds. Put on one zero, their energies agreed within 0.13 meV per atom in nine of ten, but about one magnetic run in fifty ended in another state."}, "notes": ["A learned potential took the relaxation's first steps, and DFT finished it. No distortion of lower symmetry was looked for, except any that an order of spins or orbitals brings, so the crystal may be unstable against one.", "The hull is built from a list of measured and predicted phases of these elements, in the same method. Most of those were relaxed by a learned potential and then loosely by DFT, which in a few left the potential's cell as it was.", "The energies of the metals with a U, and of O₂, F₂ and Cl₂, each have a shift that is fitted to measured formation enthalpies.", "A label such as Mg1 counts that element's sites, in the structure's order.", "The formation energy is relative to hcp Mg, hcp Zn, V's fitted energy and O₂'s fitted energy.", "In our tests on oxides, the gap in r²SCAN with a U missed measured ones by 0.5 eV on average, and was about as often too wide as too narrow.", "r²SCAN+U can choose the wrong magnetic order, or give one to a crystal that really has none."], "structure": {"cell": {"a": 4.219, "b": 8.438, "c": 8.438}, "sites": [["Mg", "1a", 0, 0, 0], ["Mg", "1c", 0, 0, 0.5], ["Mg", "2o", 0.5, 0.25, 0], ["Mg", "2p", 0.5, 0.2492, 0.5], ["Mg", "2s", 0.5, 0, 0.2499], ["Mg", "2t", 0.5, 0.5, 0.2489], ["Mg", "4u", 0, 0.2496, 0.2494], ["Zn", "1e", 0, 0.5, 0], ["V", "1g", 0, 0.5, 0.5], ["O", "1b", 0.5, 0, 0], ["O", "1d", 0.5, 0, 0.5], ["O", "1f", 0.5, 0.5, 0], ["O", "1h", 0.5, 0.5, 0.5], ["O", "2m", 0, 0.2461, 0], ["O", "2n", 0, 0.2451, 0.5], ["O", "2q", 0, 0, 0.2498], ["O", "2r", 0, 0.5, 0.2473], ["O", "4v", 0.5, 0.2507, 0.25]], "relaxed_in": "r²SCAN+U (U = 1 eV on V)", "before_relaxation": {"source": "a calculated one from the Materials Project", "space_group": "Pmmm", "cell": {"a": 4.281, "b": 8.549, "c": 8.555}, "sites": [["Mg", "1a", 0, 0, 0], ["Mg", "1c", 0, 0, 0.5], ["Mg", "2o", 0.5, 0.2502, 0], ["Mg", "2p", 0.5, 0.2492, 0.5], ["Mg", "2s", 0.5, 0, 0.25], ["Mg", "2t", 0.5, 0.5, 0.249], ["Mg", "4u", 0, 0.2497, 0.2495], ["Zn", "1e", 0, 0.5, 0], ["V", "1g", 0, 0.5, 0.5], ["O", "1b", 0.5, 0, 0], ["O", "1d", 0.5, 0, 0.5], ["O", "1f", 0.5, 0.5, 0], ["O", "1h", 0.5, 0.5, 0.5], ["O", "2m", 0, 0.2459, 0], ["O", "2n", 0, 0.2449, 0.5], ["O", "2q", 0, 0, 0.2498], ["O", "2r", 0, 0.5, 0.2478], ["O", "4v", 0.5, 0.2508, 0.25]]}}, "values": {"formation_energy_eV_per_atom": -2.895, "energy_above_hull_meV_per_atom": 26, "band_gap_eV": 2.15, "density_g_per_cm3": 3.94, "volume_Å3_per_atom": 9.39, "magnetic_order": "antiferromagnetic", "kind_of_order_is_decided_in_this_method": true, "net_moment_μB_per_formula_unit": 0.0, "dimensions_of_bonding": 3, "is_polar": false, "nearest_neighbours_Å": {"Mg–O": 2.07, "Zn–O": 2.09, "V–O": 2.11}, "neighbours": {"Mg1, Mg2, Mg3, Mg4, Mg5, Mg6 and Mg7": "6 O at 2.07 to 2.12 Å [MgO₆ octahedron]", "Zn": "6 O (2 at 2.09, 2 at 2.11 and 2 at 2.14 Å) [ZnO₆ octahedron]", "V": "6 O (2 at 2.11, 2 at 2.13 and 2 at 2.15 Å) [VO₆ octahedron]", "O1, O2, O7 and O9": "6 Mg at 2.10 to 2.12 Å", "O3": "4 Mg (2 at 2.10 and 2 at 2.11 Å) and 2 Zn at 2.11 Å", "O4": "2 V at 2.11 Å and 4 Mg at 2.12 Å", "O5": "5 Mg (1 at 2.08, 2 at 2.10 and 2 at 2.11 Å) and 1 Zn at 2.14 Å", "O6": "5 Mg (1 at 2.07, 2 at 2.11 and 2 at 2.12 Å) and 1 V at 2.15 Å", "O8": "1 Zn at 2.09 Å, 4 Mg at 2.11 Å and 1 V at 2.13 Å"}, "shortest_distances_of_other_pairs_Å": {"Mg–Mg": 2.98, "Mg–Zn": 2.98, "Mg–V": 2.99}, "lowest_mixture_of_other_formulas": [{"formula": "MgO", "space_group": "Fm-3m", "share_of_atoms": 0.875, "formation_energy_eV_per_atom": -3.047, "structure_is_from": "the Materials Project"}, {"formula": "ZnV2O4", "space_group": "I4_1/a", "share_of_atoms": 0.109, "formation_energy_eV_per_atom": -2.34, "structure_is_from": "the Materials Project"}, {"formula": "Zn", "share_of_atoms": 0.016}], "energy_above_that_mixture_meV_per_atom": 26}, "notes_on_the_results": {"notes": ["Through its 6 O, each Mg shares edges with 8 to 12 Mg, 0 to 2 Zn and 0 to 2 V, and corners with 4 to 6 Mg (Mg–O–Mg 178 to 180°), 0 to 2 Zn and 0 to 2 V. Through its 6 O, Zn shares edges with 12 Mg, and corners with 2 Mg, 2 Zn (Zn–O–Zn 180°) and 2 V. Through its 6 O, V shares edges with 12 Mg, and corners with 2 Mg, 2 Zn and 2 V (V–O–V 180°).", "Another structure of this formula, one from the Materials Project in space group P4/mmm, lies 1 meV per atom below the crystal, which counts as a tie, and has nearly the same volume.", "Occupations of the d shells' natural orbitals, out of 1 for each spin, with U = 1 eV on V: V, majority 0.99 × 3, 0.16 × 2 and minority 0.14, 0.13, 0.06 × 2, 0.05.", "Whether the band gap is direct is left open, since the calculated cell, of 64 atoms, is nearly 32 copies of a smaller one, whose bands it folds together."]}, "run_times": {"relaxation_and_ground_state": ["The learned potential PET-OMat, first guess at the structure, which DFT may not use (32 atoms): 13 s on 4 vCPUs (AMD EPYC).", "r²SCAN+U single point, 3 runs (32 atoms, 32 k-points): from 14 s (light settings) to 27 s (spin-polarised) on 4 vCPUs (AMD EPYC), summing to 60 s.", "r²SCAN+U single point, 10 runs (spin-polarised): from 8 s (64 atoms, 3×3×3 k-mesh, light settings) to 52 s (64 atoms, 90 k-points) on 16 vCPUs (AMD EPYC), summing to 2.9 min.", "r²SCAN+U relaxation, 2 runs (spin-polarised): 24 s (32 atoms, 32 k-points, 5 steps) and 91 s (64 atoms, 90 k-points, 4 steps) on 16 vCPUs (AMD EPYC).", "r²SCAN+U single point with band energies, 2 runs (64 atoms, 90 k-points, spin-polarised): 66 s (bands at 17 k-points) and 1.8 min (bands at 51 k-points) on 16 vCPUs (AMD EPYC).", "Together these used 2.1 vCPU-hours."]}}